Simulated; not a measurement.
{"formula": "Ni2MnSb", "space_group": "Fm-3m", "property": "orbital make-up of the electronic states", "method": {"name": "r²SCAN, with Löwdin's projections of the states", "program": "our DFT code", "known_error": "In our tests on 61 crystals, our DFT code and VASP agreed within 0.05 eV on a centre and 1 point on a share nine times in ten, but another choice of orbitals often changes a share by 10 to 60% of itself, and typically moves a centre by 0.1 eV, or by 0.3 for an early metal's d and 0.7 for a metal's p."}, "notes": ["Our DFT code projects the states on free atoms' orbitals, made orthogonal by Löwdin's method, and our own script averages over energy, so counts and shares are approximate.", "A shell's centre is the mean energy of the middle 80% of its filled states, over all its element's atoms, and its marks are the means around their 10% and 90% points. Its count includes its share of the bonds, so a formally empty shell has one too.", "Energies are from the Fermi level, and states are counted down to −12 eV, or −17 for Sb 5s and Sb 5p. A shell may have gaps between its marks, so its centre is a mean and needn't be a level. Weight in a distant band can pull a mark far out, and the centre too.", "Densities of states are of both spins, and are converged to about 5%, except beside narrow peaks and in dips. Those at the Fermi level are averaged over about 0.1 eV, so beside a steep edge they take in its tail.", "The rest of the states lies in shells that aren't named, such as most elements' outer s, or in no orbital, as between the atoms. Most metals' empty p shells aren't projected on, so their neighbours' counts and shares take in part of that weight.", "These states are calculated without spin–orbit coupling, which would split Sb 5p.", "The remaining notes are on the crystal's structure and ground state.", "r²SCAN can give a metal moments that are too large, or that the real one lacks, and can choose the wrong order."], "values": {"filled_shells": {"Ni 3d": {"electrons_per_atom": 9.0, "centre_eV": -2.13, "lower_mark_eV": -3.9, "upper_mark_eV": -0.9}, "Mn 3d": {"electrons_per_atom": 5.6, "centre_eV": -3.24, "lower_mark_eV": -5.0, "upper_mark_eV": -1.4}, "Sb 5s": {"electrons_per_atom": 1.6, "centre_eV": -11.21, "lower_mark_eV": -12.4, "upper_mark_eV": -6.3}, "Sb 5p": {"electrons_per_atom": 3.9, "centre_eV": -5.18, "lower_mark_eV": -7.3, "upper_mark_eV": -1.6}}, "states_at_the_fermi_level_per_eV_per_atom": 0.51, "mean_states_per_eV_per_atom_in_ranges_from_the_fermi_level": {"−1.5 to 0 eV": 0.9, "−0.3 to 0 eV": 0.52, "0 to 0.3 eV": 0.44, "0 to 1.5 eV": 0.38}, "shares_at_the_fermi_level_percent": {"Ni 3d": 51, "Mn 3d": 19, "Sb 5p": 16, "Sb 5s": 3, "the rest": 12}, "states_at_the_fermi_level_per_eV_per_atom_of_its_element": {"Ni 3d": 0.52, "Mn 3d": 0.39, "Sb 5s": 0.055, "Sb 5p": 0.32}}, "structure": {"cell": {"a": 6.029}, "sites": [["Ni", "8c", 0.25, 0.25, 0.25], ["Mn", "4a", 0, 0, 0], ["Sb", "4b", 0.5, 0.5, 0.5]], "relaxed_in": "r²SCAN", "starting_structure": "a measured one from the Crystallography Open Database"}, "ground_state": {"method": "r²SCAN", "program": "our DFT code", "energy_above_hull_meV_per_atom": 109, "magnetic_order": "ferromagnetic"}, "notes_on_the_results": {"notes": ["Within 1.5 eV of the Fermi level the density of states, per eV and atom and averaged over about 0.1 eV, is highest (2.13) at −1.45 eV. It stays above half of that from −2.78 to −1.27 eV. Within 1.5 eV of the Fermi level it is lowest (0.32) at +0.55 eV."]}, "run_times": {"this_property": ["Our DFT code, r²SCAN single point with density of states (4 atoms, 10×10×10 k-mesh, 19×19×19 k-mesh for the density of states, spin-polarised): 26 s on 4 vCPUs (AMD EPYC)."]}}